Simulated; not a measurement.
{"formula": "PdPtAu", "space_group": "C2/m", "property": "Mössbauer parameters", "of": {"nucleus": "197Au"}, "method": {"name": "r²SCAN", "program": "dft", "known_error": "Those of linear gold(I) were 11 to 38% too small, and those of square-planar gold(III) up to 1.9 mm/s off, most of all where the measured one is near zero."}, "notes": ["Spin–orbit coupling is left out, which can move the gradients at and beside Pt and Au. In our tests it moved some heavy elements' by next to nothing, and Bi's in Bi₂Se₃ by over half.", "Where the asymmetry is near 1, the signs and Vzz's axis say little."], "structure": {"cell": {"a": 8.838, "b": 3.929, "c": 5.723, "beta": 106.68}, "sites": [["Pd", "4i", -0.0004, 0, 0.2576], ["Pt", "4i", 0.3346, 0, 0.4246], ["Au", "4i", 0.3345, 0, 0.9173]], "relaxed_in": "r²SCAN", "starting_structure": "a calculated one from the Alexandria database"}, "values": {"sites": {"Au": {"isomer_shift_mm_per_s": null, "quadrupole_splitting_mm_per_s": -0.23, "Vzz_1e21_V_per_m2": -1.94, "asymmetry": 0.82, "Vzz_axis": "at 75° to its shortest bond (to Au)"}}}, "ground_state": {"method": "r²SCAN", "program": "dft", "energy_above_hull_meV_per_atom": 54, "magnetic_order": "none"}, "notes_on_the_results": {"notes": ["The parameters are for atoms at rest. Velocities are for the γ ray of 77.3 keV. The splitting has the sign of eQVzz, for the ground level's tabulated quadrupole moment Q of +547 mb (Stone, IAEA, INDC(NDS)-0833, 2021).", "At Au the isomer shift comes out as 0.00 mm/s.", "At Au, a coarser mesh of k-points changes the quadrupole splitting by 0.01 mm/s.", "By Löwdin's projections in the DFT code, Au's d orbitals hold 9.71 electrons, and dxy + dx²−y² − (dxz + dyz)/2 − dz² is +0.01, with z along the axis of Vzz. These counts move charge from anions to cations, so they compare only between sites with like neighbours, and to about 0.03 electron. A positive imbalance makes Vzz more positive, but uneven p orbitals, which aren't counted, often outweigh it.", "The isomer shift is against a source in Pt, from the density at the nucleus by a straight line that is fitted to the measured shifts of 12 sites. It misses those by nearly a fifth of their range, so the shift isn't given as a value."]}, "run_times": {"this_property": ["r²SCAN single point with electric field gradients (6 atoms, 4,500 k-points): 44 s on 16 vCPUs (Intel Xeon).", "r²SCAN single point with electric field gradients on a coarser k-mesh as a check (6 atoms, 1,944 k-points): 88 s on 4 vCPUs (Intel Xeon).", "r²SCAN single point (6 atoms, 972 k-points): 31 s on 4 vCPUs (AMD EPYC).", "Together these used 20 vCPU-minutes."]}}